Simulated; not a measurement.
{"formula": "Mn3Ni12Sb", "space_group": "P4/mmm", "property": "relaxed structure and formation energy", "method": {"name": "r²SCAN", "program": "dft", "known_error": "On magnetic metals in our tests, it missed measured formation enthalpies by 0.08 eV per atom and volumes by 2% on average. Its competing phases and elements may have used any of our builds. Put on one zero, their energies agreed within 0.13 meV per atom in nine of ten, but about one magnetic run in fifty ended in another state."}, "notes": ["A learned potential took the relaxation's first steps, and DFT finished it. No distortion of lower symmetry was looked for, except any that an order of spins or orbitals brings, so the crystal may be unstable against one.", "The values with spin–orbit coupling rest on a further run, with no atom moved and the spins started along c. All the others leave it out.", "The hull is built from a list of measured and predicted phases of these elements, in the same method. Most of those were relaxed by a learned potential and then loosely by DFT, which in a few left the potential's cell as it was.", "In our tests the cohesive energies of 22 transition metals missed by 0.4 eV per atom on average, and a compound carries its elements' errors in proportion.", "The states at the Fermi level are averaged over about 0.1 eV.", "A label such as Mn1 counts that element's sites, in the structure's order.", "Our list of phases has no other structure of this formula, so none was compared.", "r²SCAN can give a metal moments that are too large, or that the real one lacks, and can choose the wrong order."], "values": {"formation_energy_eV_per_atom": -0.172, "energy_above_hull_meV_per_atom": 12, "cohesive_energy_eV_per_atom": 4.43, "band_gap_eV": 0.0, "states_at_fermi_level_per_eV_per_atom": 0.51, "unenhanced_sommerfeld_coefficient_mJ_per_K2_per_mol_of_atoms": 1.19, "density_g_per_cm3": 8.91, "volume_Å3_per_atom": 11.55, "magnetic_order": "ferromagnetic", "kind_of_order_is_decided_in_this_method": true, "net_moment_μB_per_formula_unit": 17.49, "formation_energy_with_spin_orbit_eV_per_atom": -0.171, "band_gap_with_spin_orbit_eV": 0.0, "states_at_fermi_level_with_spin_orbit_per_eV_per_atom": 0.5, "dimensions_of_bonding": 3, "is_polar": false, "nearest_neighbours_Å": {"Mn–Ni": 2.49, "Ni–Ni": 2.49, "Ni–Sb": 2.55}, "neighbours": {"Mn1 and Mn2": "12 Ni at 2.49 to 2.55 Å [cuboctahedron]", "Ni1 and Ni3": "8 Ni at 2.49 to 2.52 Å and 4 Mn at 2.55 Å [cuboctahedron]", "Ni2": "4 Sb at 2.55 Å and 8 Ni at 2.61 Å [cuboctahedron]", "Ni4": "4 Mn (2 at 2.49 and 2 at 2.51 Å) and 8 Ni (2 at 2.51, 2 at 2.52 and 4 at 2.55 Å) [cuboctahedron]", "Ni5": "8 Ni (2 at 2.49, 4 at 2.55 and 2 at 2.61 Å), 2 Mn at 2.52 Å and 2 Sb at 2.61 Å [cuboctahedron]", "Sb": "12 Ni (4 at 2.55 and 8 at 2.61 Å) [cuboctahedron]"}, "shortest_distances_of_other_pairs_Å": {"Mn–Mn": 3.47, "Sb–Sb": 3.6, "Mn–Sb": 3.66}, "lowest_mixture_of_other_formulas": [{"formula": "MnNi3", "space_group": "Pm-3m", "share_of_atoms": 0.75, "formation_energy_eV_per_atom": -0.203, "structure_is_from": "the Materials Project"}, {"formula": "NiSb", "space_group": "P6_3/mmc", "share_of_atoms": 0.125, "formation_energy_eV_per_atom": -0.255, "structure_is_from": "the Materials Project"}, {"formula": "Ni", "share_of_atoms": 0.125}], "energy_above_that_mixture_meV_per_atom": 12}, "structure": {"cell": {"a": 3.601, "c": 14.252}, "sites": [["Mn", "1a", 0, 0, 0], ["Mn", "2g", 0, 0, 0.2434], ["Ni", "1c", 0.5, 0.5, 0], ["Ni", "1d", 0.5, 0.5, 0.5], ["Ni", "2h", 0.5, 0.5, 0.246], ["Ni", "4i", 0, 0.5, 0.1224], ["Ni", "4i", 0, 0.5, 0.367], ["Sb", "1b", 0, 0, 0.5]], "relaxed_in": "r²SCAN", "before_relaxation": {"source": "a calculated one from the Alexandria database", "space_group": "P4/mmm", "cell": {"a": 3.62, "c": 14.372}, "sites": [["Mn", "1a", 0, 0, 0], ["Mn", "2g", 0, 0, 0.2438], ["Ni", "1c", 0.5, 0.5, 0], ["Ni", "1d", 0.5, 0.5, 0.5], ["Ni", "2h", 0.5, 0.5, 0.2457], ["Ni", "4i", 0, 0.5, 0.1223], ["Ni", "4i", 0, 0.5, 0.3667], ["Sb", "1b", 0, 0, 0.5]]}}, "notes_on_the_results": {"notes": ["The formation energy is relative to antiferromagnetic δ-Mn (lower in r²SCAN than its usual form), ferromagnetic fcc Ni and rhombohedral Sb.", "The relaxed crystal is itself among the listed phases, one from Alexandria."]}, "run_times": {"relaxation_and_ground_state": ["The learned potential PET-OMat, first guess at the structure, which DFT may not use (16 atoms): 11 s on 4 vCPUs (AMD EPYC).", "r²SCAN single point, 6 runs (16 atoms, spin-polarised): from 14 s (50 k-points) to 38 s (196 k-points, light settings) on 4 vCPUs (Intel Xeon), summing to 2.9 min.", "r²SCAN single point, 15 runs (spin-polarised): from 16 s (32 atoms, 98 k-points, light settings) to 99 s (64 atoms, 64 k-points, light settings) on 16 vCPUs, summing to 11 min.", "r²SCAN relaxation, 2 runs (spin-polarised, 5 steps): 16 s (16 atoms, 256 k-points) and 2.5 min (32 atoms, 648 k-points) on 16 vCPUs (AMD EPYC).", "r²SCAN single point with band energies (16 atoms, 1,296 k-points, bands at 141 k-points, spin-polarised): 55 s on 16 vCPUs (AMD EPYC).", "r²SCAN single point with density of states (16 atoms, 98 k-points, 784-point k-mesh for the density of states, spin-polarised): 17 s on 16 vCPUs (AMD EPYC).", "r²SCAN+SOC single point with density of states (16 atoms, 98 k-points, 784-point k-mesh for the density of states): 50 s on 16 vCPUs (AMD EPYC).", "Together these used 4.3 vCPU-hours."]}}